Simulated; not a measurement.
{"formula": "CsLiOsH6", "space_group": "Cm", "property": "refractive index and optical absorption", "method": {"name": "r²SCAN by independent particles, moved to HSE06's gap, without excitons, local fields, phonons or spin–orbit coupling", "program": "dft", "known_error": "In our tests on 54 crystals with direct gaps over 1.2 eV, it missed the refractive index measured below the gap by 3% on average, while Abbe numbers were about a quarter too high, and absorption near the edge was often only half the measured."}, "notes": ["If p, d or f levels of Os form a band edge, spin–orbit coupling mixes them, which can shrink the spread between polarisations.", "The onsets share the error of HSE06's gap. In our tests on 13 compounds of Ru, Rh or Os without moments, to which it gave under 2.3 eV, HSE06's gap was always wider than the measured one, by 0.35 eV on average.", "Coordinates of k are in the reciprocal axes of the conventional cell.", "The remaining notes are on the crystal's structure and ground state.", "The gap in r²SCAN is typically 20 to 30% too narrow, by our tests."], "caution": "Some of these results are doubtful; see the notes after them.", "structure": {"cell": {"a": 9.789, "b": 3.571, "c": 6.609, "beta": 99.97}, "sites": [["Cs", "2a", 0, 0, 0], ["Li", "2a", 0.3293, 0, 0.4765], ["Os", "2a", 0.6358, 0, 0.5364], ["H", "2a", 0.1327, 0, 0.5718], ["H", "2a", 0.495, 0, 0.3489], ["H", "2a", 0.5007, 0, 0.6567], ["H", "2a", 0.6883, 0, 0.7882], ["H", "2a", 0.7009, 0, 0.3145], ["H", "2a", 0.8072, 0, 0.5957]], "relaxed_in": "r²SCAN", "starting_structure": "a calculated one from the Alexandria database"}, "values": {"refractive_index_at_long_wavelengths": 1.94, "electronic_permittivity": 3.78, "refractive_index_at_589_nm": 2.04, "refractive_index_at_589_nm_by_polarisation": {"perpendicular to the bc plane": 1.91, "along c": 1.95, "along b": 2.23}, "birefringence_at_long_wavelengths": 0.188, "birefringence_at_589_nm": 0.322, "abbe_number": null, "onset_of_direct_absorption_at_1_per_μm_eV": 3.0, "onset_above_band_gap_eV": 0.76, "onset_of_direct_absorption_at_10_per_μm_eV": 3.0, "direct_absorption_at_589_nm_per_μm": 0, "efficiency_of_an_ideal_solar_cell_0.5_μm_thick_by_direct_absorption_percent": 3.2}, "ground_state": {"method": "r²SCAN", "program": "dft", "energy_above_hull_meV_per_atom": 43, "magnetic_order": "none"}, "notes_on_the_results": {"notes": ["Every transition is moved up by 0.94 eV, which makes the least direct gap 3.00 eV, as in HSE06. The band gap in HSE06 is 2.25 eV, and without phonons nothing is absorbed between the two.", "The transition across r²SCAN's least direct gap, at a point near k = (0.09, 0.51, −0.09), is allowed: its Kane energy 2|p|²/m is 1.11 eV, as a mean over polarisations.", "Some polarisation reaches 1 per μm at 3.00 eV, and at 3.59 eV all of them do, a spread of 0.58 eV. The first polarisation lies along b and the last at 13° from c, 90° apart.", "Up to 10 eV, the mean ε₂, smoothed by 0.1 eV, has peaks of 3.6 at 5.5 eV, 3.1 at 6.6 eV and 4.7 at 8.0 eV.", "The mean index rises by 0.1127 from 656 to 486 nm, for an Abbe number of 9.2, which doesn't count, since with phonons the crystal would absorb some of that light across its indirect gap.", "Sunlight (AM1.5G) offers 9.8 mA/cm² above the band gap of 2.25 eV, of which a film 500 nm thick on a mirror, with no reflection at its front, absorbs 1.8 by direct transitions. With only the radiative loss of a perfect absorber with that gap, a film's efficiency would be 3.2%. With so indirect a gap a real film also absorbs with a phonon's help, as silicon does, and could be far more efficient.", "Spin–orbit coupling, which is left out, narrows the least direct gap by 0.12 eV, and may move the onsets by as much."]}, "run_times": {"this_property": ["HSE06 single point with band energies (9 atoms, 162 k-points, bands at 6 k-points): 12 s on 16 vCPUs (AMD EPYC).", "r²SCAN single point with independent-particle optics (9 atoms, 162 k-points, 48 bands, k·p interpolation between the k-points): 20 s on 4 vCPUs (AMD EPYC).", "r²SCAN single point with independent-particle optics (9 atoms, 162 k-points, 1 k-point for the optics, 19 empty bands): 8 s on 4 vCPUs (AMD EPYC).", "Together these used 5.1 vCPU-minutes."]}}